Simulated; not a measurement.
{"formula": "Ba2PdPt4Ga3", "space_group": "P-4m2", "property": "optical response and colour of a metal", "method": {"name": "r²SCAN", "program": "dft", "known_error": "In our tests on 21 metals, its reflectance near 633 nm missed the measured one by 4 percentage points in the median, but by 19 to 28 in copper, TiN and AuAl₂, and in an earlier test by 38 in VN."}, "notes": ["The spectrum is that of independent particles, without local fields or spin–orbit coupling. The free electrons' damping isn't calculated, but taken as 0.1 eV. The transitions between bands are smeared by 0.1 eV, and their lifetimes, which would smooth peaks and dips, are left out.", "A reflectance is a flat surface's at normal incidence, and the colour is that of its mirror reflection in daylight. They and ε are means over polarisations. The film is free-standing and has that mean ε, and the sunlight is AM1.5G. The sphere is far smaller than the wavelength, and a value for a range is a mean over photon energy. The dip is the lowest clear local minimum from 390 to 750 nm, and its place is only rough.", "The lowest plasmon is taken as the first energy at which ε₁ rises through zero with an ε₂ under 2, or under 5 if that zero is sharp. The strongest peak of energy loss can lie far higher. Over 8 eV ε₁ often grazes zero, so the plasmon can be many eV wide, and another zero could have counted. Its energy hasn't been tested against measurement."], "values": {"unscreened_plasma_energy_of_free_electrons_eV": 3.93, "least_unscreened_plasma_energy_over_polarisations_eV": 2.1, "polarisation_of_plasmon_and_onset": "across c", "lowest_plasmon_eV": 11.82, "interband_onset_eV": null, "reflectance_percent": {"450 nm": 50, "550 nm": 49, "633 nm": 52, "650 nm": 51}, "permittivity_at_633_nm": {"ε1": -2.0, "ε2": 15}, "dip_in_reflectance": {"wavelength_nm": 490, "reflectance_percent": 45}, "interband_ε2": {"0.5 eV": 57, "0.75 eV": 57, "1 eV": 33, "1.25 eV": 23, "1.5 eV": 16, "2 eV": 15, "3 eV": 9.9, "5 eV": 5.7}, "plasmonic_quality_−ε1/ε2_at_633_nm": 0.13, "colour_CIELAB": {"L*": 76, "a*": 4, "b*": 1, "C*": 5}, "sunlight_absorbed_by_an_opaque_piece_percent": 41, "daylight_through_a_10_nm_film_percent": 34, "width_of_hyperbolic_range_eV": 0.0, "absorption_of_a_small_sphere_in_water_um2_per_um3": {"400 to 700 nm": 21, "700 to 1350 nm": 6.9}, "mean_interband_ε2_from_800_to_2500_nm": 37}, "structure": {"cell": {"a": 4.442, "c": 10.582}, "sites": [["Ba", "2g", 0, 0.5, 0.2466], ["Pd", "1a", 0, 0, 0], ["Pt", "1c", 0.5, 0.5, 0.5], ["Pt", "1d", 0, 0, 0.5], ["Pt", "2g", 0, 0.5, 0.8557], ["Ga", "1b", 0.5, 0.5, 0], ["Ga", "2g", 0, 0.5, 0.6171]], "relaxed_in": "r²SCAN", "starting_structure": "a calculated one from the Alexandria database"}, "ground_state": {"method": "r²SCAN", "program": "dft", "energy_above_hull_meV_per_atom": 95, "magnetic_order": "none"}, "notes_on_the_results": {"notes": ["The free electrons' plasma energy is 3.93 eV (4.6 across c and 2.1 along c). The plasmon is given for light polarised across c, where the crystal conducts best. That polarisation's ε₁ first rises through zero at 2.39 eV, but with an ε₂ of 11 that is too damped to count as a plasmon. The lowest zero that is sharp, or has little loss, is the plasmon at 11.82 eV.", "For light polarised across c, the ε₂ of the transitions between bands is already over 1 at 0.3 eV, the lowest energy that is looked at, so no onset is given. A clear window, in which it stays under 1 just above the plasmon, is looked for only where the plasmon lies under 5 eV.", "At 633 nm, depending on the polarisation, it reflects 50% across c and 55% along c, a contrast of 5 points.", "The absorption of a small sphere of it in water has no strong, clear peak between 0.5 and 5 eV, but rises to 80 μm² per μm³ by 5 eV. The sphere's plasmon needs ε₁ near −3.5 and a small ε₂.", "From 3.64 eV to 4.23 eV, ε₁ is negative for one polarisation and positive for another, and that is the widest of several such stretches. But to count as hyperbolic it has to be larger in size than ε₂ in both, and no such range is 0.05 eV wide. Within that stretch it comes nearest at 3.74 eV, where ε is −0.73 + 7.1i across c and 0.73 + 6.6i along c."]}, "run_times": {"this_property": ["r²SCAN single point with independent-particle optics (10 atoms, 294 k-points, 147-point k-mesh for the optics, 173 bands, k·p interpolation between the k-points): 2.6 min on 4 vCPUs (Intel Xeon)."]}}